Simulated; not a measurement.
{"formula": "CuSCN", "space_group": "P6_3mc", "property": "point defect", "of": {"defect": "interstitial Cu"}, "method": {"name": "HSE06 supercell at one k-point, with the atoms held where r²SCAN left them after a search in PBEsol, and corrected for its size", "program": "VASP 6.6.1, with our DFT code for the band gap and the permittivities, and pydefect 0.10.1 for the correction", "known_error": "This sort of defect wasn't checked systematically, but donors' levels deeper than 0.1 eV were 0.3 eV from measured ones on average, and anion vacancies' 0.5 eV."}, "notes": ["Charges from +3 to −3 were calculated, in a supercell of 56 atoms whose images lie 10.0 Å apart. There, at one mean-value k-point, away from Γ, VASP relaxed 14 defect structures with PBEsol, and then, with r²SCAN, the best at each charge that the defect held. A relaxation stops, often at its first step in the second functional, once it is predicted to gain under 4 meV more in the first or 8 meV in the second, and that gain is counted. One that runs out of steps may have up to 50 meV left. The size correction (after Kumagai and Oba) uses a static permittivity of 4.8 to 6.4 by axis.", "Each charge's spin was chosen at a k-point that splits degenerate levels, and in PBEsol unless another came close there, so a higher one may be the true one. Only its likeliest places were calculated, so a lower one may have been missed. Only the nearest neighbours are listed, so longer bonds may be left out.", "The remaining notes are on the crystal's structure and ground state.", "r²SCAN puts Cu's and Ag's filled d levels too high, so such a compound's gap is typically 0.6 to 1.1 eV too narrow, and can close."], "caution": "Some of these results are doubtful; see the notes after them.", "values": {"host_band_gap_eV": 3.2, "stable_charges": [1, -1, -2, -3], "transition_levels": [{"charges": "+1/-1", "above_valence_band_eV": 1.44, "below_conduction_band_eV": 1.76}, {"charges": "-1/-2", "above_valence_band_eV": 2.21, "below_conduction_band_eV": 0.99}, {"charges": "-2/-3", "above_valence_band_eV": 3.13, "below_conduction_band_eV": 0.07}]}, "structure": {"cell": {"a": 3.789, "c": 10.915}, "sites": [["Cu", "2b", "1/3", "2/3", 0], ["C", "2b", "1/3", "2/3", 0.2793], ["N", "2b", "1/3", "2/3", 0.1726], ["S", "2b", "1/3", "2/3", 0.4315]], "relaxed_in": "r²SCAN", "starting_structure": "a calculated one from the Materials Project"}, "ground_state": {"method": "r²SCAN", "program": "our DFT code", "energy_above_hull_meV_per_atom": 286, "magnetic_order": "none"}, "notes_on_the_results": {"notes": ["VASP then ran HSE06 on six of the defect's structures and on the perfect cell, with the atoms held. Those are the states that were stable in r²SCAN or might become so, with any other spin that lay lowest in PBEsol but that neither of the two could hold, and the hybrid hasn't tested any other charge. The valence-band top is the perfect cell's highest level, moved by r²SCAN's step from its k-point to the true top, and the gap of 3.2 eV is HSE06's by our DFT code.", "As the Fermi level rises through the gap, the defect's charge goes from +1 to −1, then −2, then −3. (+1/−1) lies 1.44 eV above the valence-band top and 1.76 eV below the conduction-band bottom. It takes more than one electron at once (negative U), and there the charge 0 lies 0.45 eV higher. (−1/−2) lies 2.21 eV above the valence-band top and 0.99 eV below the conduction-band bottom. (−2/−3) lies 3.13 eV above the valence-band top and 0.07 eV below the conduction-band bottom.", "Counting from the valence-band top, the study from r²SCAN's energies, in the same gap, has (+1/−1) at 1.25 eV; (−1/−2) at 1.73 eV; (−2/−3) at 3.01 eV.", "At a charge of +1, it has 3 N at 2.03 Å. At a charge of −1, it has 1 C at 1.93 Å, 2 N at 1.99 to 2.11 Å and 1 S at 2.22 Å, and one C atom has moved 1.2 Å away from it. At a charge of −2, with one unpaired electron and 73% of the atoms' spin on two Cu and one S, it has 2 C at 1.88 Å, 1 S at 2.19 Å and 2 Cu at 2.44 to 2.74 Å, and one C atom has moved 1.5 Å towards it. At a charge of −3, it has 2 C at 1.86 to 1.88 Å, 1 S at 2.23 Å and 1 Cu at 2.65 Å, and one C atom has moved 1.6 Å towards it.", "At a charge of −1, HSE06 leaves a force of 1.0 eV/Å, net of any in the perfect cell, on an atom, so that state might gain up to some tenths of an eV by relaxing.", "Where Cu has a partly filled d or f shell, its levels are less sure, since its structures and spins come from semilocal functionals, and a hybrid too can misplace such a shell. That near the conduction-band bottom, and at so high a charge, (−2/−3) may not lie in the gap at all, given the error of the correction for the cell's size.", "In the study in r²SCAN, the last electron at a charge of −3 is bound hardly more deeply, if at all, than one that traps itself in the perfect crystal, which gains 0.42 eV with its self-interaction avoided. So it may belong or pass to the host, and that charge may not be stable. HSE06 often makes so wide a gap too narrow, by a few tenths of an eV or, in the widest, by over 2 eV, so levels may lie further from one edge or both than is given, and one just inside the true gap may be missed."]}, "run_times": {"this_property": ["Our DFT code, r²SCAN single point (8 atoms, 108 k-points): 6 s on 4 vCPUs (Intel Xeon 6975P-C).", "Our DFT code, HSE06 single point with band energies (8 atoms, 108 k-points, bands at 2 k-points): 28 s on 16 vCPUs (AMD EPYC).", "Our DFT code, r²SCAN single point with band energies (8 atoms, 192 k-points, bands at 4 k-points): 6 s on 4 vCPUs (Intel Xeon 6975P-C).", "Our DFT code, r²SCAN DFPT Γ-point phonons, permittivity and Born charges with their ground state (8 atoms, 147 k-points, further k-points of its own for the field's response): 1.9 min on 4 vCPUs (Intel Xeon Platinum 8259CL).", "pydefect, finite-size charge corrections, 26 runs: 2 to 4 s each on 4 vCPUs, summing to 67 s.", "Its runs, timed or not, include those on the perfect crystal, and the semilocal search for the defect's structures."]}}